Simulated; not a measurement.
{"formula": "LaRuZn", "space_group": "P-62m", "property": "orbital make-up of the electronic states", "method": {"name": "r²SCAN, with Löwdin's projections of the states", "program": "our DFT code", "known_error": "In our tests on 61 crystals, our DFT code and VASP agreed within 0.05 eV on a centre and 1 point on a share nine times in ten, but another choice of orbitals often changes a share by 10 to 60% of itself, and typically moves a centre by 0.1 eV, or by 0.3 for an early metal's d and 0.7 for a metal's p."}, "notes": ["Our DFT code projects the states on free atoms' orbitals, made orthogonal by Löwdin's method, and our own script averages over energy, so counts and shares are approximate.", "A shell's centre is the mean energy of the middle 80% of its filled states, over all its element's atoms, and its marks are the means around their 10% and 90% points. Its count includes its share of the bonds, so a formally empty shell has one too.", "In our tests against measurement (in arXiv:1505.05245 and arXiv:2007.11150), r²SCAN put the d states of Zn and Cd 1.6 to 3.2 eV too high.", "Energies are from the Fermi level, and states are counted down to −12 eV, or −17 for La 5d and Zn 3d. A shell may have gaps between its marks, so its centre is a mean and needn't be a level. Weight in a distant band can pull a mark far out, and the centre too.", "Densities of states are of both spins, and are converged to about 5%, except beside narrow peaks and in dips. Those at the Fermi level are averaged over about 0.1 eV, so beside a steep edge they take in its tail.", "The rest of the states lies in shells that aren't named, such as most elements' outer s, or in no orbital, as between the atoms. Most metals' empty p shells aren't projected on, so their neighbours' counts and shares take in part of that weight.", "The d shell of La is wide enough to take in part of the neighbours' states, so its weight in the filled states and at the Fermi level can be too high.", "The f shell of La is empty in the free atom, so its count is mixed in from other states, and its weight in the filled states and at the Fermi level depends much on the projection."], "structure": {"cell": {"a": 7.013, "c": 4.227}, "sites": [["La", "3f", 0.4174, 0, 0], ["Ru", "1a", 0, 0, 0], ["Ru", "2d", "1/3", "2/3", 0.5], ["Zn", "3g", 0.7704, 0, 0.5]], "relaxed_in": "r²SCAN", "starting_structure": "a calculated one from the Alexandria database"}, "values": {"filled_shells": {"La 5d": {"electrons_per_atom": 2.4, "centre_eV": -2.27, "lower_mark_eV": -5.1, "upper_mark_eV": -0.7}, "La 4f": {"electrons_per_atom": 0.2, "centre_eV": -1.36, "lower_mark_eV": -3.1, "upper_mark_eV": -0.5}, "Ru 4d": {"electrons_per_atom": 7.7, "centre_eV": -1.55, "lower_mark_eV": -3.0, "upper_mark_eV": -0.7}, "Zn 3d": {"electrons_per_atom": 9.9, "centre_eV": -7.07, "lower_mark_eV": -7.3, "upper_mark_eV": -6.9}}, "states_at_the_fermi_level_per_eV_per_atom": 0.62, "mean_states_per_eV_per_atom_in_ranges_from_the_fermi_level": {"−1.5 to 0 eV": 1.21, "−0.3 to 0 eV": 0.48, "0 to 0.3 eV": 0.55, "0 to 1.5 eV": 0.67}, "shares_at_the_fermi_level_percent": {"La 5d": 34, "Ru 4d": 34, "La 4f": 3, "Zn 3d": 1, "the rest": 27}, "states_at_the_fermi_level_per_eV_per_atom_of_its_element": {"La 5d": 0.64, "La 4f": 0.065, "Ru 4d": 0.64, "Zn 3d": 0.015}}, "ground_state": {"method": "r²SCAN", "program": "our DFT code", "energy_above_hull_meV_per_atom": 92, "magnetic_order": "none"}, "notes_on_the_results": {"notes": ["Within 1.5 eV of the Fermi level the density of states, per eV and atom and averaged over about 0.1 eV, is highest (2.23) at −0.95 eV. It stays above half of that from −1.88 to −0.73 eV, which reaches beyond those 1.5 eV. Within 1.5 eV of the Fermi level it is lowest (0.36) at −0.25 eV."]}, "run_times": {"this_property": ["Our DFT code, r²SCAN single point with density of states (9 atoms, 324 k-points, 1,936-point k-mesh for the density of states): 33 s on 16 vCPUs (Intel Xeon)."]}}